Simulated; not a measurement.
{"formula": "Zr2SeS3", "space_group": "Pmn2_1", "property": "relaxed structure and formation energy", "method": {"name": "r²SCAN+rVV10", "program": "dft", "known_error": "On layered crystals in our tests, it missed measured formation enthalpies by 0.08 eV per atom and volumes by 1.9% on average. Its competing phases and elements may have used one too. Put on one zero, their energies agreed within 0.13 meV per atom in nine of ten, but about one magnetic run in fifty ended in another state."}, "notes": ["A learned potential took the relaxation's first steps, and DFT finished it. No distortion of lower symmetry was looked for, except any that an order of spins or orbitals brings, so the crystal may be unstable against one.", "The hull is built from a list of measured and predicted phases of these elements, in the same method. Most of those were relaxed by a learned potential and then loosely by DFT, which in a few left the potential's cell as it was.", "In our tests the cohesive energies of 22 transition metals missed by 0.4 eV per atom on average, and a compound carries its elements' errors in proportion.", "A label such as Zr1 counts that element's sites, in the structure's order.", "The formation energy is relative to ω-Zr (lower in r²SCAN+rVV10 than its usual form), trigonal Se and orthorhombic S₈."], "caution": "Some of these results are doubtful; see the notes after them.", "values": {"formation_energy_eV_per_atom": -1.734, "energy_above_hull_meV_per_atom": 6, "cohesive_energy_eV_per_atom": 5.72, "band_gap_eV": 1.09, "gap_is_direct": false, "least_direct_gap_eV": 1.15, "density_g_per_cm3": 4.14, "volume_Å3_per_atom": 23.91, "magnetic_order": "none", "dimensions_of_bonding": 2, "is_polar": true, "nearest_neighbours_Å": {"Zr–S": 2.55, "Zr–Se": 2.69}, "neighbours": {"Zr1": "4 S (2 at 2.55, 1 at 2.56 and 1 at 2.57 Å) and 2 Se at 2.70 Å [ZrS₄Se₂ octahedron, angles 87 to 93°]", "Zr2": "5 S (3 at 2.57 and 2 at 2.58 Å) and 1 Se at 2.69 Å [ZrS₅Se octahedron]", "Se": "3 Zr (1 at 2.69 and 2 at 2.70 Å)", "S1": "3 Zr (2 at 2.55 and 1 at 2.57 Å)", "S2": "3 Zr (1 at 2.56 and 2 at 2.58 Å)", "S3": "3 Zr at 2.57 Å"}, "shortest_distances_of_other_pairs_Å": {"Zr–Zr": 3.68}, "lowest_mixture_of_other_formulas": [{"formula": "ZrS2", "space_group": "P-3m1", "share_of_atoms": 0.75, "formation_energy_eV_per_atom": -1.796, "structure_is_from": "the Materials Project"}, {"formula": "ZrSe2", "space_group": "P-3m1", "share_of_atoms": 0.25, "formation_energy_eV_per_atom": -1.57, "structure_is_from": "the Materials Project"}], "energy_above_that_mixture_meV_per_atom": 6}, "structure": {"cell": {"a": 3.703, "b": 6.414, "c": 12.077}, "sites": [["Zr", "2a", 0, 0.0809, 0], ["Zr", "2a", 0, 0.4149, 0.4979], ["Se", "2a", 0, 0.7504, 0.3647], ["S", "2a", 0, 0.0827, 0.6166], ["S", "2a", 0, 0.4153, 0.1155], ["S", "2a", 0, 0.7496, 0.8797]], "relaxed_in": "r²SCAN+rVV10", "before_relaxation": {"source": "a calculated one from the Open Quantum Materials Database", "space_group": "Pmn2_1", "cell": {"a": 3.71, "b": 6.425, "c": 12.971}, "sites": [["Zr", "2a", 0, 0.0267, 0], ["Zr", "2a", 0, 0.4692, 0.499], ["Se", "2a", 0, 0.8036, 0.3717], ["S", "2a", 0, 0.1359, 0.61], ["S", "2a", 0, 0.3607, 0.1095], ["S", "2a", 0, 0.6951, 0.8873]]}}, "notes_on_the_results": {"notes": ["Through its 2 Se and 4 S, Zr1 shares edges with 6 Zr. Through its 1 Se and 5 S, Zr2 shares edges with 6 Zr.", "The strongest bonds, judged by their lengths, form layers, and the shortest contact between those is Se–S at 3.68 Å.", "Another structure of this formula, one from Alexandria in space group C2/m, lies 4 meV per atom above the crystal, which counts as a tie, and has nearly the same volume.", "No moments survive from a start with parallel spins.", "The band gap is indirect, from Γ to the zone-boundary point k = (0.5, 0.5, 0). The least direct gap lies at Γ. Here k is in the reciprocal axes of the conventional cell.", "At its size, the gap in r²SCAN+rVV10 is typically 20 to 40% too narrow, by our tests, and can be under half the real one."]}, "run_times": {"relaxation_and_ground_state": ["The learned potential PET-MAD, first guess at the structure, which DFT may not use (12 atoms): 22 s on 4 vCPUs (AMD EPYC).", "r²SCAN+rVV10 single point (12 atoms, 30 k-points, spin-polarised): 23 s on 4 vCPUs (AMD EPYC).", "r²SCAN+rVV10 relaxation (12 atoms, 30 k-points, 8 steps): 34 s on 4 vCPUs (AMD EPYC).", "r²SCAN+rVV10 relaxation (12 atoms, 150 k-points, 2 steps): 12 s on 16 vCPUs (AMD EPYC).", "r²SCAN+rVV10 single point with band energies (12 atoms, 30 k-points, bands at 66 k-points): 12 s on 16 vCPUs (AMD EPYC).", "r²SCAN+rVV10 single point with band energies (12 atoms, 30 k-points, bands at 14 k-points): 19 s on 4 vCPUs (AMD EPYC).", "Together these used 13 vCPU-minutes."]}}